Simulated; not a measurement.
{"formula": "YFe6Ga6", "space_group": "Immm", "property": "magnetic ground state among collinear orders", "method": {"name": "r²SCAN", "program": "dft", "known_error": "On metals of V to Ni other than oxides and halides in our tests, it told rightly whether a magnet has a net moment or is an antiferromagnet in 82 of 96, made strong magnets' net moments 14% too large on average, and gave moments to 13 of 22 that have no magnetic order. Its competing phases and elements may have used one too. Put on one zero, their energies agreed within 0.13 meV per atom in nine of ten, but about one magnetic run in fifty ended in another state."}, "notes": ["The moments are spins alone, and a site's is that within a sphere whose radius is about 0.4 of its atom's shortest bond.", "A label such as Fe1 counts that element's sites, in the structure's order.", "The polarisation is averaged over about 0.1 eV.", "Moments that are too large can reverse the polarisation's sign, as they do in iron.", "In our tests r²SCAN made most magnetic metals' net moments too large, a few by over half. A weak moment can be several times too large, and even a large one may not be real."], "caution": "Some of these results are doubtful; see the notes after them.", "values": {"magnetic_order": "ferromagnetic", "kind_of_order_is_decided_in_this_method": true, "net_moment_μB_per_formula_unit": 13.13, "magnetisation_T": 0.83, "site_moments_μB": {"Y": -0.16, "Fe1": 2.47, "Fe2": 2.42, "Ga1": -0.06, "Ga2": -0.08, "Ga3": -0.08}, "spin_polarisation_at_fermi_level_percent": 46, "list_of_orders": [{"order": "parallel spins", "energy_meV_per_magnetic_atom": 0}, {"order": "spins opposed in none of the Fe1–Fe2 pairs at 2.49 Å, none of the Fe2–Fe2 pairs at 2.51 Å and half of the Fe1–Fe1 pairs at 4.14 Å", "energy_meV_per_magnetic_atom": 8.8}, {"order": "spins opposed in none of the Fe1–Fe2 pairs at 2.49 Å, none of the Fe2–Fe2 pairs at 2.51 Å and all of the Fe1–Fe1 pairs at 4.14 Å", "energy_meV_per_magnetic_atom": 27}, {"order": "spins opposed in all of the Fe1–Fe2 pairs at 2.49 Å, none of the Fe2–Fe2 pairs at 2.51 Å and all of the Fe1–Fe1 pairs at 4.14 Å", "energy_meV_per_magnetic_atom": 293}]}, "measured": ["Measured on YFe6Ga6 (alloy, I4/mmm): saturation moment per atom 0.6615 μB (magnetization)."], "structure": {"cell": {"a": 5.009, "b": 8.553, "c": 8.627}, "sites": [["Y", "2a", 0, 0, 0], ["Fe", "4h", 0, 0.2579, 0.5], ["Fe", "8k", 0.25, 0.25, 0.25], ["Ga", "4g", 0, 0.3338, 0], ["Ga", "4i", 0, 0, 0.3459], ["Ga", "4j", 0.5, 0, 0.1884]], "relaxed_in": "r²SCAN", "starting_structure": "a calculated one from the Materials Project"}, "ground_state": {"method": "r²SCAN", "program": "dft", "energy_above_hull_meV_per_atom": 0}, "notes_on_the_results": {"notes": ["By their coarse meshes of k-points, the list's energies can be several meV off.", "This is the lowest state found from 13 collinear starts. The list's distances and energies, per Fe, are from rougher runs with fewer k-points, on the structure relaxed from parallel spins. With the two compared states relaxed and with the full k-points, the best other state lies 7.5 meV per Fe higher. The best other state turns over less often than the simplest orders do, as with two layers up and two down. Against parallel spins, one of the simplest lies at +25 meV per Fe with the full k-points, and any that had only a rougher run may lie lower. The list leaves out further states, from +127 up."]}}